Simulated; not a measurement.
{"film": "amorphous In–Ga–Zn oxide (In:Ga:Zn = 10:1:1)", "defect": "one added O", "series": "Added O atoms in amorphous In–Ga–Zn oxide (In:Ga:Zn = 10:1:1), from site to site", "method": "Plane-wave PAW DFT in our DFT code, at the one k-point (¼, ¼, ¼) and at the film's own fixed lattice. r²SCAN found the structures, with the middle of a smooth cutoff at 330 eV in the searches and then at 540 eV. HSE06, DD-PBE0 and HISS are single points at those structures, at 510 eV. DD-PBE0 has 1/ε∞ = 0.25 of exact exchange, by the film's calculated ε∞, and HISS is a double range-separated hybrid. An even number of electrons was relaxed without spin, and then tested for a lower magnetic state in r²SCAN, but in the hybrids only at a peroxide's saddles with a narrow gap. \"HSE06, relaxed\" is no single point, but has each structure converged again in HSE06. At each charge DFT relaxed starting structures about the site. Where a first round of those gave a form of the wanted sort, with an even number of electrons, a learned potential proposed more. The lowest form of that sort was taken, which needn't be the lowest in the cell. Where hops were searched, it then settled, step by step, into any lower minimum that it reaches with its charge kept, either over less than 0.2 eV or, if that minimum is no hop away, by a way no higher than its lowest hop. The film wasn't annealed about it. At −2 the added O is an oxide ion like the rest, and is taken to be the one that is left over when all O are matched to the perfect film's sites by the least movement. At 0 two O are bonded, as a peroxide. The first starts lay within about 3.5 Å of the chosen O, and were followed wherever they relaxed to. The charge −1, which has one hole within 4.2 Å of the added O, was searched from their forms. A single hole counts as trapped if two atoms have at least 0.45 of its spin in r²SCAN, by Hirshfeld's moments. r²SCAN tends to spread a hole, and to distort the film too little about it. It may find none where a hybrid would, and the hybrids' single points may bind one too weakly. That, or a missed form, would make the correlation energy U too low. So a hole was also relaxed in HSE06 directly, with the metals pushed back from one O near the defect, and the spin set there. It began from r²SCAN's lowest minimum, or from the form with no hole, and r²SCAN's starts may include its result. In \"HSE06, relaxed\", levels and comparisons between sites take the lower of the two forms, unless that hole went over 4.2 Å away. Where it's over 0.1 eV the lower, those comparisons leave out the other methods' values that involve this charge, as a film's means always do. They leave out those values in every method where HSE06's hole didn't stay at the defect, and r²SCAN's lies over 0.2 eV above one that spread or went elsewhere. A formation energy has the Fermi level at the same method's conduction edge, counts O from ½O₂ at rest, and has Kumagai and Oba's correction for a charge's images. A level (q/q′) is the Fermi level at which those charges' lowest forms tie. Unless they say otherwise, levels are counted from the same method's conduction edge in the perfect cell, with its atoms at rest, so a positive one is in the band. The valence edge is that cell's highest filled level, and a level under it means that the holes would rather be in the band. Two charges' forms may lie at different places, and what is calculated from both then includes the energy of that move. The edges are from a 2×2×2 mesh through Γ. Electrons that spread over more than a quarter of the atoms are the band's, and give no value. Atoms' charges and spins, lengths and harmonic wavenumbers are r²SCAN's, the last with all but the defect's own atoms held. A free energy adds the ideal gases, those atoms' modes and an O₂'s spin states, less the chosen O's three modes for each O of the film that those atoms include or replace, and no other change in the film's vibrations or edges. To see whether the glass itself had relaxed, each of r²SCAN's forms was undone and relaxed, which can miss a gain. A form one hop away wasn't, and may include one. It's the end of a hop that was recorded, and others may end lower. In, Ga and Zn count as bonded to O, F or N within 2.65, 2.35 and 2.5 Å, and to Cl within 0.35 more. Two anions are bonded within 2.1 Å, or 2.3 with Cl. A metal's count of O leaves out an added O₂. Its bond to O is broken or made if it passes that length by 0.15 Å on both sides. Coordinates are in Å from the middle of the defect's anions, or from the O that has most of a lone hole, as are a form's distances to the chosen site and to other forms. The film's change leaves out any atom that is added or taken out, with its bonds.", "film's_making": "The film is modelled by 7 cubic, periodic and stoichiometric cells of 177 atoms, with no surface and no hydrogen of their own. A learned potential cooled each from a melt, at 30 K/ps from 1,900 to 700 K, at no pressure. Most compositions were cooled more slowly, but those like this one then tend to crystallise. 1 more of this film's cells was dropped for beginning to crystallise. r²SCAN relaxed the cells to zero pressure, though a cube keeps a shear stress of about 1 GPa, and aged them: it put a vacancy (neutral, and +2) or a proton at each O, or a hydride beside each metal atom, relaxed, undid that and relaxed again, and kept any form that was over 0.04 eV lower with no O–O or metal–metal bond. A wider search can still find lower ones. A sputtered or ALD film isn't made so, and its structure may differ.", "known_errors": "At 30 sites of ten such defects in three compositions, r²SCAN's search was repeated with up to twice the starts and other random shakes. Of their 55 forms, 51 kept their energy within 0.05 eV. The other four differed by 0.3 to 0.5 eV (20 to 35% of r²SCAN's mean gap), two each way, so a search can miss a lower form. In cells four times as large, relaxed again in r²SCAN at the lower cutoff and with no new search, 55 formation energies moved by 0.13 eV, and 39 levels by 0.12 (root mean squares; both about 9% of that gap). Those of charged added O, of two holes and of two trapped electrons moved by up to 0.5. At the same structures, 16 r²SCAN levels differed in VASP by 0.04 eV, and 47 formation energies by 0.08 (root mean squares; 3 and 6% of that gap). From each method's conduction edge, 27 two-electron levels of added O, and of N, F or Cl in an O's place, lay on average 0.60 eV higher in r²SCAN than in the RPA with G₀W₀'s edge, and 0.42 higher in HSE06 (20 and 14% of G₀W₀'s gap). DD-PBE0's and HISS's differed from the RPA's by 2 and 4% of it (root mean squares).", "lab_check": "No energy or level of this defect in an amorphous film was compared with a measurement, so those and their trends with composition are unchecked. We found no sound measured energy of a peroxide of In, Ga or Zn. In crystals, the enthalpies of making Li₂O₂, SrO₂ and BaO₂ from their metals' oxides and O₂ were compared with measured ones, at 298 K and with r²SCAN's harmonic modes. HSE06's were too high by 0.29 eV for each added O (a root mean square; 49% of their size), which misses our bar of 0.2 eV, DD-PBE0's by 49%, HISS's by 41% and r²SCAN's by 27%. HSE06's changes between metals were off by 17% of the measured changes, within our bar of 50%. HSE06's gap of amorphous InGaZnO₄ is 21% under measured ones, and DD-PBE0's and HISS's are 8 to 9% over.", "cell": {"atoms": "In60 Ga6 Zn6 O105", "side_Å": 13.35, "film's_density_g/cm³": 6.57}, "site": "cell 5, site 176, an O that was chosen at random, apart from its cell's others", "cell's_gap_eV": {"r²SCAN": 0.99, "HSE06": 2.01, "DD-PBE0": 2.7, "HISS": 2.91, "HSE06, relaxed": 2.12}, "calculated_static_permittivity_in_the_correction": 14.6, "charges": [{"charge": "0", "starting_structures": "42", "it_is": "a peroxide ion", "bonds": ["O–O at 1.471 Å"], "its_anions": [{"atom": "O", "its_metals_(and_how_many_O_each_has)": "In at 2.12 Å (5 O), Ga at 2.15 Å (5 O)", "Bader_charge_e": -0.69}, {"atom": "O", "its_metals_(and_how_many_O_each_has)": "In at 2.17 Å (6 O), In at 2.18 Å (5 O)", "Bader_charge_e": -0.69}], "from_the_chosen_site_Å": 3.18, "film's_change": {"furthest_move": "O by 0.84 Å", "move_over_0.5_Å": "1 O", "bonds_broken": "2 In–O"}, "atoms_within_3.5_Å_xyz": "O -0.65 0.32 0.15; O 0.65 -0.32 -0.15; In 1.98 1.38 0.17; Ga -1.10 1.62 -1.50; In -1.57 0.26 2.05; In 1.59 -1.49 1.42; O 0.39 2.48 -0.72; O -1.38 0.05 -2.46; O 0.00 -0.79 2.93; O -2.33 -2.12 -0.44; O 2.54 0.44 1.97; O -2.28 2.44 -0.32; O 0.63 -3.30 0.88", "its_own_atoms'_wavenumbers_cm⁻¹": [896, 522, 394, 356, 246, 231], "highest_filled_Kohn–Sham_level,_where_it's_over_the_valence_edge_and_lies_at_the_defect,_from_the_conduction_edge_eV": {"r²SCAN": -0.78, "HSE06": -1.84, "DD-PBE0": -2.54, "HSE06, relaxed": -1.75}, "formation_energy_eV": {"r²SCAN": 0.68, "HSE06": 0.79, "DD-PBE0": 0.78, "HISS": 0.66, "HSE06, relaxed": 0.78}, "to_add_for_a_free_energy_eV": {"against": "0.2 bar of O₂"}}, {"charge": "−1", "starting_structures": "16, of which 6 trapped their charge on other atoms and 4 spread the hole over many atoms", "its_anions": [{"atom": "O", "its_metals_(and_how_many_O_each_has)": "In at 2.28 Å (6 O), In at 2.36 Å (6 O), In at 2.47 Å (6 O)", "Bader_charge_e": -0.82, "spin": 0.81}], "atoms_with_at_least_0.1_of_the_hole's_spin": [{"atom": "O", "its_metals_(and_how_many_O_each_has)": "In at 2.28 Å (6 O), In at 2.36 Å (6 O), In at 2.47 Å (6 O)", "Bader_charge_e": -0.82, "spin": 0.81, "is_the_defect's_own_atom": true}, {"atom": "O", "its_metals_(and_how_many_O_each_has)": "Ga at 1.90 Å (4 O), In at 2.14 Å (6 O), In at 2.20 Å (6 O)", "Bader_charge_e": -1.25, "spin": 0.11, "from_the_first_Å": 2.63, "is_the_defect's_own_atom": false}], "from_the_chosen_site_Å": 2.5, "film's_change": {"furthest_move": "O by 0.88 Å", "move_over_0.5_Å": "1 O and 1 In", "bonds_broken": "1 In–O and 1 Zn–O", "bonds_made": "3 In–O"}, "atoms_within_3.5_Å_xyz": "O 0.00 0.00 0.00; In -0.33 0.04 2.25; In -2.02 1.22 0.07; In 1.47 -0.55 -1.91; O 2.22 1.15 -0.85; O -2.18 -0.31 -1.49; O -2.28 -0.50 1.40; Ga 2.68 0.04 0.63; O 1.72 0.41 2.18; O 2.44 -1.62 -0.13; O -1.23 2.03 1.93; Zn -2.47 -1.81 -0.08; O -1.29 2.59 -1.23; O -1.05 -3.02 0.62; O 0.45 -2.52 -2.09; O 0.04 -0.04 -3.38", "formation_energy_eV": {"r²SCAN": 0.34, "HSE06": 0.53, "DD-PBE0": 0.2, "HISS": -0.14, "HSE06, relaxed": 0.44}, "of_which_the_images'_correction_in_r²SCAN_eV": 0.04, "the_hole_as_it_relaxed_in_HSE06_directly,_with_that_method's_lengths_and_spins": {"its_anions": [{"atom": "O", "its_metals_(and_how_many_O_each_has)": "In at 2.27 Å (6 O), In at 2.37 Å (6 O), In at 2.53 Å (6 O)", "spin": 0.87}], "atoms_with_at_least_0.1_of_the_hole's_spin": [{"atom": "O", "its_metals_(and_how_many_O_each_has)": "In at 2.27 Å (6 O), In at 2.37 Å (6 O), In at 2.53 Å (6 O)", "spin": 0.87, "is_the_defect's_own_atom": true}], "from_the_chosen_site_Å": 2.53, "from_the_other_charges'_forms_Å": {"0": 4.6, "−2": 0.3}, "film's_change": {"furthest_move": "O by 0.88 Å", "move_over_0.5_Å": "1 O and 1 In", "bonds_broken": "1 In–O and 2 Zn–O", "bonds_made": "3 In–O"}, "formation_energy_eV": {"HSE06, relaxed": 0.44}}}, {"charge": "−2", "starting_structures": "39", "it_is": "an oxide ion", "its_anions": [{"atom": "O", "its_metals_(and_how_many_O_each_has)": "Zn at 2.04 Å (5 O), In at 2.16 Å (6 O), In at 2.30 Å (6 O), In at 2.40 Å (6 O)", "Bader_charge_e": -1.29}], "from_the_chosen_site_Å": 2.68, "film's_change": {"furthest_move": "O by 0.98 Å", "move_over_0.5_Å": "6 O, 1 In and 2 Zn", "bonds_broken": "3 In–O and 2 Zn–O", "bonds_made": "5 In–O"}, "atoms_within_3.5_Å_xyz": "O 0.00 0.00 0.00; Zn -1.56 -1.28 -0.22; In -0.13 0.21 2.15; In -1.80 1.44 0.01; In 1.55 -0.31 -1.81; O -2.28 -0.27 1.35; O -2.02 0.14 -1.74; O 2.56 -1.40 -0.08; Ga 2.86 0.30 0.63; O 1.92 0.68 2.18; O 2.50 1.37 -0.89; O -0.90 -2.83 0.76; O -1.01 2.24 1.87; O 0.54 -2.27 -2.08; O -1.00 2.85 -1.20; In 1.09 -3.15 -0.14; O 0.27 0.18 -3.42", "its_own_atoms'_wavenumbers_cm⁻¹": [438, 427, 312], "formation_energy_eV": {"r²SCAN": -0.49, "HSE06": -0.52, "DD-PBE0": -1.15, "HISS": -1.48, "HSE06, relaxed": -0.64}, "of_which_the_images'_correction_in_r²SCAN_eV": 0.25, "to_add_for_a_free_energy_eV": {"against": "0.2 bar of O₂"}}], "between_the_charges'_forms_in_r²SCAN_Å": {"0 and −1": 4.6, "0 and −2": 4.6, "−1 and −2": 0.3}, "levels_from_the_conduction_edge_eV": {"(0/−2)": {"r²SCAN": -0.59, "HSE06": -0.65, "DD-PBE0": -0.96, "HISS": -1.07, "HSE06, relaxed": -0.71}, "(0/−1)": {"r²SCAN": -0.34, "HSE06": -0.26, "DD-PBE0": -0.58, "HISS": -0.8, "HSE06, relaxed": -0.33}, "(−1/−2)": {"r²SCAN": -0.83, "HSE06": -1.05, "DD-PBE0": -1.35, "HISS": -1.34, "HSE06, relaxed": -1.08}}, "those_levels_over_the_valence_edge_eV": {"(0/−2)": {"r²SCAN": 0.4, "HSE06": 1.36, "DD-PBE0": 1.73, "HISS": 1.84, "HSE06, relaxed": 1.41}, "(0/−1)": {"r²SCAN": 0.65, "HSE06": 1.75, "DD-PBE0": 2.12, "HISS": 2.11, "HSE06, relaxed": 1.78}, "(−1/−2)": {"r²SCAN": 0.16, "HSE06": 0.96, "DD-PBE0": 1.35, "HISS": 1.57, "HSE06, relaxed": 1.04}}, "correlation_energy_U,_the_second_electron's_level_less_the_first's_eV": {"r²SCAN": -0.49, "HSE06": -0.79, "DD-PBE0": -0.77, "HISS": -0.54, "HSE06, relaxed": -0.75}, "stablest_of_these_charges_at_the_conduction_edge,_before_any_hop": {"r²SCAN": "−2", "HSE06": "−2", "DD-PBE0": "−2", "HISS": "−2", "HSE06, relaxed": "−2"}, "those_methods_agree_on_it": true, "notes": ["At charge −2, this is the form into which it settled while its hops were searched, 0.07 eV under the first search's lowest in r²SCAN.", "At charge −2, the film doesn't go back once the defect is undone, but in r²SCAN stays 0.21 eV over where it began.", "At charge −1, r²SCAN's search also reached a form that is 0.19 eV lower, but isn't counted, as it traps its charge on other atoms."], "note_on_the_runs": "A run of rough relaxations has up to four, with the time of all and the steps of the longest.", "run_times": ["rough r²SCAN relaxations of a search, in our DFT code, 46 runs (177 to 178 atoms): 129 to 1,699 s each on 4 vCPUs (AMD EPYC, AMD EPYC 9755, Intel Xeon).", "relaxations with a learned potential, and not DFT, 2 runs (178 atoms): 7 to 8 s each on one shared H100.", "r²SCAN relaxation and single point, in our DFT code, 9 runs (177 to 178 atoms): 195 to 972 s each on 8 vCPUs (AMD EPYC, AMD EPYC 9755, Intel Xeon).", "single points in HSE06, DD-PBE0, HISS, with the search for lower states, in our DFT code, 5 runs (178 atoms): 40 to 152 s each on one H100.", "HSE06 relaxation and single point, in our DFT code, 7 runs (178 atoms): 23 to 78 s each on one H100.", "r²SCAN force constants by finite differences, in our DFT code, 4 runs (177 to 178 atoms): 199 to 1,321 s each on 8 vCPUs (AMD EPYC, AMD EPYC 9755, Intel Xeon).", "the molecule O₂ in each method, in our DFT code (2 atoms): 82 s on one H200.", "rough r²SCAN relaxations of a search, in our DFT code (177 atoms): 34 s on 8 vCPUs (AMD EPYC).", "r²SCAN relaxation and single point, in our DFT code (177 atoms): 12 s on one H200.", "single points in HSE06, DD-PBE0, HISS, with the search for lower states, in our DFT code (177 atoms): 42 s on one H200.", "HSE06 relaxation and single point, in our DFT code (177 atoms): 22 s on one H200.", "single points in r²SCAN, HSE06, DD-PBE0, HISS, with the search for lower states, in our DFT code (177 atoms): 136 s on one H200.", "single points in HSE06, with the search for lower states, in our DFT code (177 atoms): 42 s on one H200."]}